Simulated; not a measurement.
{"formula": "Sc2Au3Ga5", "space_group": "Cmc2_1", "property": "Bader charges", "method": {"name": "r²SCAN, with Bader's analysis of the density", "program": "our DFT code", "known_error": "In our tests on over 100 crystals, our DFT code's and VASP's mean charges of an element differed by 0.01 e in the median, and by about 0.3 e at most, in perchlorates, where our DFT code's match a calculation with all the electrons."}, "notes": ["Sites are numbered by element in the order of the structure's list, and are given only where an element's atoms differ by 0.05 e or more.", "A Bader charge is not an oxidation state: in a salt it's usually smaller, and in an alloy it also counts how the atoms share the space.", "Our own script averages the atoms' charges, and gives any maximum of the density on a bond between two like atoms of a non-metal or metalloid to those atoms.", "Electrons between the atoms, as in an electride, count as an atom's unless the density has a maximum there.", "The values leave out spin–orbit coupling."], "structure": {"cell": {"a": 4.216, "b": 24.505, "c": 6.914}, "sites": [["Sc", "4a", 0, 0.0184, 0], ["Sc", "4a", 0, 0.3257, 0.0162], ["Au", "4a", 0, 0.1066, 0.7406], ["Au", "4a", 0, 0.2774, 0.5317], ["Au", "4a", 0, 0.4498, 0.779], ["Ga", "4a", 0, 0.1038, 0.359], ["Ga", "4a", 0, 0.2059, 0.2419], ["Ga", "4a", 0, 0.2075, 0.819], ["Ga", "4a", 0, 0.3836, 0.4837], ["Ga", "4a", 0, 0.4509, 0.1619]], "relaxed_in": "r²SCAN", "starting_structure": "a calculated one from the Alexandria database"}, "values": {"mean_charges_e": {"Sc": 1.6, "Au": -1.46, "Ga": 0.24}, "charges_of_unlike_sites_e": {"Sc1": 1.63, "Sc2": 1.56, "Au1": -1.49, "Au2": -1.34, "Au3": -1.56, "Ga1": 0.11, "Ga2": 0.12, "Ga3": 0.35, "Ga4": 0.44, "Ga5": 0.19}, "mean_basin_volumes_Å3": {"Sc": 11.9, "Au": 25.0, "Ga": 15.9}}, "ground_state": {"method": "r²SCAN", "program": "our DFT code", "energy_above_hull_meV_per_atom": 4, "magnetic_order": "none"}, "run_times": {"this_property": ["Our DFT code, r²SCAN single point with Bader charges (20 atoms, 288 k-points): 49 s on 16 vCPUs (Intel Xeon)."]}}